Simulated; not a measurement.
{"formula": "Rb3P2Cl9", "space_group": "P-3m1", "property": "refractive index and optical absorption", "method": {"name": "r²SCAN+rVV10 by independent particles, moved to HSE06's gap, without excitons, local fields, phonons or spin–orbit coupling", "program": "dft", "known_error": "In our tests on 54 crystals with direct gaps over 1.2 eV, it missed the refractive index measured below the gap by 3% on average, while Abbe numbers were about a quarter too high, and absorption near the edge was often only half the measured."}, "notes": ["The onsets share the error of HSE06's gap. In our tests on 150 semiconductors to which it gave 1 to 4 eV, HSE06 missed the measured gap by 0.3 eV on average, and was up to about 1 eV too narrow in ionic ones.", "The remaining notes are on the crystal's structure and ground state.", "The gap of a halide in r²SCAN+rVV10 is typically 25 to 35% too narrow, by our tests."], "values": {"refractive_index_at_long_wavelengths": 2.1, "electronic_permittivity": 4.4, "refractive_index_at_589_nm": 2.29, "refractive_index_at_589_nm_by_polarisation": {"across c": 2.29, "along c": 2.27}, "birefringence_at_long_wavelengths": 0.005, "birefringence_at_589_nm": 0.018, "abbe_number": null, "onset_of_direct_absorption_at_1_per_μm_eV": 2.63, "onset_above_band_gap_eV": 0.1, "onset_of_direct_absorption_at_10_per_μm_eV": 2.94, "direct_absorption_at_589_nm_per_μm": 0, "efficiency_of_an_ideal_solar_cell_0.5_μm_thick_by_direct_absorption_percent": 9.4}, "structure": {"cell": {"a": 7.062, "c": 8.585}, "sites": [["Rb", "1a", 0, 0, 0], ["Rb", "2d", "1/3", "2/3", 0.3143], ["P", "2d", "1/3", "2/3", 0.8072], ["Cl", "3e", 0.5, 0, 0], ["Cl", "6i", 0.1799, 0.8201, 0.6671]], "relaxed_in": "r²SCAN+rVV10", "starting_structure": "a guess, made by putting other elements into a structure that a learned potential had relaxed, and scaling its cell"}, "ground_state": {"method": "r²SCAN+rVV10", "program": "dft", "energy_above_hull_meV_per_atom": 7, "magnetic_order": "none"}, "notes_on_the_results": {"notes": ["Every transition is moved up by 0.57 eV, which makes the least direct gap 2.59 eV, as in HSE06. The band gap in HSE06 is 2.54 eV, and without phonons nothing is absorbed between the two.", "The transition across r²SCAN+rVV10's least direct gap, at Γ, is allowed: its Kane energy 2|p|²/m is 1.92 eV, as a mean over polarisations (0.00 across c and 5.8 along c).", "Some polarisation reaches 1 per μm at 2.59 eV, and at 2.87 eV all of them do, a spread of 0.28 eV. By axis, it is first reached at 2.87 eV across c and 2.59 eV along c.", "Up to 10 eV, the mean ε₂, smoothed by 0.1 eV, has peaks of 5.2 at 3.4 eV, 2.7 at 4.8 eV and 3.2 at 6.5 eV.", "The mean index rises by 0.2484 from 656 to 486 nm, for an Abbe number of 5.2, which doesn't count, since the crystal absorbs at or near those wavelengths.", "Sunlight (AM1.5G) offers 5.8 mA/cm² above the band gap of 2.54 eV, of which a film 500 nm thick on a mirror, with no reflection at its front, absorbs 4.6 by direct transitions. With only the radiative loss of a perfect absorber with that gap, a film's efficiency would be 9.4%."]}, "run_times": {"this_property": ["HSE06 single point with band energies (14 atoms, 36 k-points, bands at 3 k-points): 30 s on 16 vCPUs (Intel Xeon).", "r²SCAN+rVV10 single point with independent-particle optics (14 atoms, 4×4×4 k-mesh, 117 bands, k·p interpolation between the k-points): 66 s on 4 vCPUs (Intel Xeon).", "r²SCAN+rVV10 single point with independent-particle optics (14 atoms, 4×4×4 k-mesh, 1 k-point for the optics, 26 empty bands): 33 s on 4 vCPUs (Intel Xeon).", "Together these used 15 vCPU-minutes."]}}